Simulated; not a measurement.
{"formula": "SnIr2S5", "space_group": "P2/m", "property": "spin–orbit splittings at the band edges", "method": {"name": "r²SCAN with spin–orbit coupling", "program": "dft", "known_error": "In our tests on 11 semiconductors with no atom heavier than tellurium, r²SCAN's split-off energies were typically 5% under the measured ones (in Carrier and Wei, arXiv:cond-mat/0403409), while its gaps are usually too narrow, and its spin splittings have had only one test against measurement (Sakano et al., arXiv:1205.3005)."}, "notes": ["The bands, and so the gap, were made self-consistent with spin–orbit coupling, with no atom moved.", "The crystal has an inversion, which with time reversal keeps every level twofold, so no band's spins are split.", "Coordinates of k are in the reciprocal axes of the conventional cell.", "The remaining notes are on the crystal's structure and ground state.", "The gap in r²SCAN+rVV10 is typically 20 to 30% too narrow, by our tests."], "values": {"r²SCAN_gap_without_the_coupling_eV": 1.2, "r²SCAN_gap_with_the_coupling_eV": 1.21, "valence_top_at": "near k = (0.26, 0, −0.06)", "conduction_bottom_at": "zone-boundary point k = (0.5, 0.5, −0.5)", "valence_spin_splitting_meV": 0, "valence_spin_splitting_coefficient_α_eV_Å": 0, "conduction_spin_splitting_meV": 0, "conduction_spin_splitting_coefficient_α_eV_Å": 0}, "structure": {"cell": {"a": 7.27, "b": 3.59, "c": 12.171, "beta": 102.78}, "sites": [["Sn", "2m", 0.1696, 0, 0.3439], ["Ir", "2m", 0.2499, 0, 0.1441], ["Ir", "2n", 0.2559, 0.5, 0.8526], ["S", "2m", 0.1842, 0, 0.7189], ["S", "2m", 0.3424, 0, 0.9737], ["S", "2n", 0.0427, 0.5, 0.0992], ["S", "2n", 0.245, 0.5, 0.4757], ["S", "2n", 0.4618, 0.5, 0.2154]], "relaxed_in": "r²SCAN+rVV10", "starting_structure": "a guess, made by putting other elements into another crystal's structure, and relaxing or resizing it with learned potentials"}, "ground_state": {"method": "r²SCAN+rVV10", "program": "dft", "energy_above_hull_meV_per_atom": 0, "magnetic_order": "none"}, "notes_on_the_results": {"notes": ["Without the coupling, neither edge is a threefold level that lies clear of the other bands, so no split-off energy is given."]}, "run_times": {"this_property": ["r²SCAN single point (16 atoms, 36 k-points): 10 s on 4 vCPUs (AMD EPYC).", "r²SCAN single point (16 atoms, 120 k-points): 9 s on 16 vCPUs (AMD EPYC).", "r²SCAN single point with band energies, 2 runs (16 atoms, 36 k-points): 8 s (bands at 36 k-points) and 13 s (bands at 92 k-points) on 16 vCPUs (AMD EPYC).", "r²SCAN single point with band energies (16 atoms, 36 k-points, bands at 10 k-points): 12 s on 4 vCPUs (AMD EPYC).", "r²SCAN+SOC single point with band energies (16 atoms, 36 k-points, with a search for the band edges over many further k-points): 16 s on 16 vCPUs (AMD EPYC).", "Together these used 14 vCPU-minutes."]}}